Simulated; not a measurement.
{"formula": "Lu2SiO5", "space_group": "P2_1/c", "property": "point defect", "of": {"defect": "Cl on O's site", "site": ["O", "4e", 0.2884, 0.0599, 0.3023]}, "method": {"name": "DD-RSH-CAM supercell at one k-point, with the atoms held where r²SCAN left them after a search in PBEsol, and corrected for its size", "program": "VASP 6.6.1, with our DFT code for the band gap and the permittivities, and pydefect 0.10.1 for the correction", "known_error": "Seventeen donors' levels were 0.19 eV from measured ones on average, but the six deeper than 0.1 eV were 0.4 off and the worst 1.7."}, "notes": ["Only the nearest neighbours are listed, so longer bonds may be left out.", "In our tests on nine oxides of Zn, Cd or main-group metals, DD-RSH-CAM's gap was always wider than the measured one, by 0.7 eV on average. So this gap may be too wide, and levels may lie nearer one edge or both than is given.", "The remaining notes are on the crystal's structure and ground state.", "A real form can lie above another if it is made at high pressure or temperature. DFT can also misrank two forms, as r²SCAN puts rutile above anatase, and hcp Co above bcc.", "The gap in r²SCAN is typically 20 to 30% too narrow, by our tests."], "caution": "The crystal's structure or ground state is in some doubt; see the notes after the results.", "structure": {"cell": {"a": 9.044, "b": 6.636, "c": 6.609, "beta": 101.55}, "sites": [["Lu", "4e", 0.0328, 0.1187, 0.2296], ["Lu", "4e", 0.3557, 0.141, 0.0082], ["Si", "4e", 0.2978, 0.5966, 0.0002], ["O", "4e", 0.1081, 0.1216, 0.925], ["O", "4e", 0.1152, 0.6455, 0.9769], ["O", "4e", 0.2884, 0.0599, 0.3023], ["O", "4e", 0.3565, 0.0632, 0.6842], ["O", "4e", 0.3993, 0.704, 0.5031]], "relaxed_in": "r²SCAN", "starting_structure": "a measured one from the Crystallography Open Database"}, "values": {"host_band_gap_eV": 8.0, "stable_charges": [1, -1], "transition_levels": [{"charges": "+1/-1", "above_valence_band_eV": 6.28, "below_conduction_band_eV": 1.72}]}, "ground_state": {"method": "r²SCAN", "program": "our DFT code", "energy_above_hull_meV_per_atom": 19, "magnetic_order": "none"}, "notes_on_the_results": {"notes": ["Charges from +1 to −1 were calculated, in a supercell of 128 atoms whose images lie 12.1 Å apart. There, at one mean-value k-point, away from Γ, VASP relaxed twelve defect structures with PBEsol, and then, with r²SCAN, the best at each charge that the defect held. A relaxation stops, often at its first step in the second functional, once it is predicted to gain under 4 meV more in the first or 8 meV in the second, and that gain is counted. One that runs out of steps may have up to 50 meV left. The size correction (after Kumagai and Oba) uses a static permittivity of 10.6 to 12.7 by axis. Of three sites it is on the one that is lowest at a charge of +1, by 0.02 and 0.23 eV in PBEsol. Its other charges were started only there, and on another site its levels may differ. Of the five sites that O has, only three were calculated.", "VASP then ran DD-RSH-CAM on three of the defect's structures and on the perfect cell, with the atoms held. Those are the states that were stable in r²SCAN or might become so, and the hybrid hasn't tested any other charge. The valence-band top is the perfect cell's highest level, moved by r²SCAN's step from its k-point to the true top, and the gap of 8.0 eV is DD-RSH-CAM's by our DFT code. DD-RSH-CAM's share of exact exchange falls from 100% at short range to 29% at long range, which is the inverse of the crystal's electronic permittivity, and is half way between at 0.3 Å.", "As the Fermi level rises through the gap, the defect's charge goes from +1 to −1. (+1/−1) lies 6.28 eV above the valence-band top and 1.72 eV below the conduction-band bottom. It takes more than one electron at once (negative U), and there the charge 0 lies 0.49 eV higher.", "Counting from the valence-band top, the study from r²SCAN's energies, in HSE06's gap of 6.3 eV, has (+1/−1) at 4.91 eV. That puts (+1/−1) 1.44 eV below HSE06's conduction-band bottom.", "At a charge of +1, it has 3 Lu at 2.52 to 2.82 Å, 1 Si at 2.58 Å and 6 O at 2.70 to 3.07 Å, where O had 1 Si at 1.66 Å, 3 Lu at 2.22 to 2.41 Å and 6 O at 2.48 to 2.96 Å, and lies 0.4 Å off the site, and one Si atom has moved 1.1 Å away from the defect's site. At a charge of −1, it has 3 Lu at 2.43 to 2.65 Å, 6 O at 2.61 to 2.92 Å and 1 Si at 2.76 Å, where O had 1 Si at 1.66 Å, 3 Lu at 2.22 to 2.41 Å and 6 O at 2.48 to 2.96 Å, and lies 0.4 Å off the site, and one Si atom has moved 1.1 Å away from the defect's site.", "The remaining notes are on the crystal's structure and ground state.", "The crystal lies 19 meV per atom above another structure of this formula, a measured one (COD 2300211) in space group C2/c."]}, "run_times": {"this_property": ["Our DFT code, r²SCAN DFPT permittivity and Born charges with their ground state (32 atoms, 24 k-points, further k-points of its own for the field's response): 34 s on 16 vCPUs (AMD EPYC).", "Our DFT code, RPA@r²SCAN dielectric matrix at one q-point with its ground state (32 atoms, 2 k-points, 1,621 empty bands, 150 eV screening cutoff): 1.7 min on 16 vCPUs (Intel Xeon).", "Our DFT code, DD-RSH-CAM single point (32 atoms, 18 k-points): 2.4 min on 16 vCPUs (Intel Xeon).", "Our DFT code, DD-RSH-CAM's screened stand-in single point with band energies (32 atoms, 18 k-points, bands at 2 k-points): 3.6 min on 16 vCPUs (AMD EPYC).", "Our DFT code, r²SCAN single point (32 atoms, 24 k-points): 24 s on 4 vCPUs (AMD EPYC).", "Our DFT code, HSE06 single point with band energies (32 atoms, 18 k-points, bands at 2 k-points): 2.9 min on 16 vCPUs (AMD EPYC).", "Our DFT code, r²SCAN single point with band energies (32 atoms, 54 k-points, bands at 4 k-points): 13 s on 16 vCPUs (AMD EPYC).", "Our DFT code, r²SCAN DFPT Γ-point phonons, permittivity and Born charges with their ground state (32 atoms, 24 k-points, further k-points of its own for the field's response): 2.2 min on 16 vCPUs (AMD EPYC).", "pydefect, finite-size charge corrections, 13 runs: 2 to 3 s each on 4 vCPUs, summing to 31 s.", "Its runs, timed or not, include those on the perfect crystal, and the semilocal search for the defect's structures."]}}